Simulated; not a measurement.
{"film": "amorphous In–Ga–Zn oxide (In:Ga:Zn = 3:1:1)", "defect": "an oxygen vacancy", "method": "Plane-wave PAW DFT in VASP 6.6.1, with the potentials In_d, Ga_d_GW, Zn, O and H, at 450 eV, in a periodic amorphous cell of about 72 metal atoms, made self-consistent at the one k-point (¼, ¼, ¼). Each run begins with a rough one in PBEsol, which in a charged cell gives a BRMIX warning, as it starts from neutral atoms. Every run is a single point at a structure that r²SCAN relaxed in our DFT code, in a cell that a learned potential had quenched. A defect's structure is a minimum from a search about one site. It needn't be the lowest there, nor its charge the stable one. The cell has one defect for about 100 O, and a uniform background cancels any charge. Its O are matched to the perfect film's by the least movement, which also names any vacant site, and a distance from the defect is from the nearest of that site and its H. r²SCAN and LAK are meta-GGAs, and HSE06 is a screened hybrid. A quadrupole coupling, as NMR sees it, is C_Q = eQV_zz/h, where V_zz is the largest principal value in size of the electric field gradient at the nucleus, with the atoms at rest and no spin. η is that tensor's asymmetry, from 0 to 1, and near 1 the sign of C_Q means little. Q is 2.85783 for ²H, −25.58 for ¹⁷O, 772 for ¹¹⁵In, 107 for ⁷¹Ga and 122 for ⁶⁷Zn, in mb (Pyykkö, Mol. Phys. 116, 1328, 2018), the last good to 8%. The cores are frozen, so their polarisation is left out. The atoms described are any H, any hydroxyl's O, the nearest metal to any H on metal and, where electrons are trapped, the nearby metal or pair of metals whose spheres gain most s electrons in r²SCAN. Beside an H, those must also match the metals that hold the electrons in our DFT code. If that leaves no O or no metal, the most changed one is added, which is that within 4 Å whose 1s level the defect moves most, up or down. In, Ga and Zn count as bonded to O within 2.65, 2.35 and 2.5 Å, and to H within 2.45, 2.2 and 2.25, and H to O within 1.3.", "film's_making": "The film is modelled by 8 cubic, periodic and stoichiometric cells of 168 atoms, with no surface and no hydrogen of their own. A learned potential cooled each from a melt, at 10 K/ps from 1,900 to 700 K, at no pressure. r²SCAN relaxed the cells to zero pressure, though a cube keeps a shear stress of about 1 GPa, and aged them: it put a vacancy (neutral, and +2) or a proton at each O, or a hydride beside each metal atom, relaxed, undid that and relaxed again, and kept any form that was over 0.04 eV lower with no O–O or metal–metal bond. A wider search can still find lower ones. A sputtered or ALD film isn't made so, and its structure may differ.", "known_errors": "Against PySCF's r²SCAN with all electrons in 11 small molecules, the gradients at In, Ga and Zn were on average 10 to 12% too small with the usual potentials, and 2 to 4% with semicore ones, which free the next s and p shells. With either they were about 4% too small at O, and 3% too large at H. In four cells of amorphous InGaZnO₄, semicore potentials raised In's by 10%, Ga's by 9% and Zn's by 4%. No value here is corrected for that. In five defects' cells with the usual potentials, a cutoff of 600 eV or four k-points moved an element's in r²SCAN by under 1% on average. No larger cell was tried, and no second code has repeated a film.", "lab_check": "Against seven measured couplings of Zn, Ga and O in crystalline oxides and hydroxides, r²SCAN's median miss was 20%, which misses our bar of 15%, LAK's 20% and HSE06's 18%. r²SCAN's were 20 to 26% too small at three Ga, 43% at the one Zn, and up to 17% too large at three O. With semicore potentials, which we tried afterwards, its median miss was 18%. We found none at In or H, or in a film.", "series": "Quadrupole couplings: oxygen vacancies in amorphous In–Ga–Zn oxide (In:Ga:Zn = 3:1:1)", "cell": {"name": "cell 7, site 115", "atoms_with_no_defect": "In42 Ga14 Zn14 O98", "side_Å": 12.91, "film's_density_g/cm³": 6.27}, "charge": "0", "metals_about_the_vacant_site_in_the_perfect_film": "In2GaZn", "atoms_within_4_Å_of_the_defect_or_described_below,_by_their_numbers_in_this_cell,_xyz_in_Å": "the vacant site: 0.00 0.00 0.00; Ga 47: -0.68 -1.24 -0.28; In 8: 0.95 1.22 1.34; In 39: 1.33 0.01 -1.77; Zn 64: -1.51 1.86 -0.97; O 152: -0.02 -1.51 -2.16; O 139: 2.43 1.02 -0.24; O 116: -0.51 0.44 2.57; O 129: 0.05 2.73 0.17; O 76: -2.58 1.01 0.39; O 77: -0.14 1.58 -2.32; O 151: -2.43 -1.34 -0.98; O 91: -0.52 -2.98 0.46; Ga 50: -2.28 0.50 2.14; O 95: 2.16 -0.21 2.34; O 154: 2.32 -2.24 -0.54; In 1: 3.40 -0.80 0.80; O 159: -2.91 -1.27 1.94; In 25: 1.08 3.27 -1.65; In 15: 0.69 -0.76 3.84; In 40: -2.08 -1.58 -3.01", "about_this_form": ["In r²SCAN this form's highest filled level lies over the conduction edge or within 0.3 eV of it, so in a larger cell the band may take its electrons."], "nuclei": [{"nucleus": "¹⁷O of atom 151", "is": "the most changed O within 4 Å", "neighbours_(and_how_many_O_each_metal_has)": "Ga at 1.88 Å (3 O), In at 2.07 Å (5 O), In at 2.10 Å (6 O)", "from_the_defect_Å": 2.94, "in_the_perfect_film": "Ga at 1.82 Å (4 O), In at 2.09 Å (6 O), In at 2.09 Å (5 O)", "moved_from_there_Å": 0.2, "in_the_perfect_film_in_r²SCAN": {"C_Q_MHz": 5.08, "η": 0.23}, "C_Q_MHz": {"r²SCAN": 4.89, "LAK": 4.52, "HSE06": 5.19}, "η": {"r²SCAN": 0.15, "LAK": 0.18, "HSE06": 0.1}}, {"nucleus": "⁷¹Ga of atom 47", "is": "a metal with a share of the trapped electrons", "neighbours": "O at 1.88, 1.89 and 2.01 Å; nearest metal In at 2.80 Å", "from_the_defect_Å": 1.45, "in_the_perfect_film": "O at 1.80, 1.82, 1.82 and 1.92 Å; nearest metal In at 2.95 Å", "moved_from_there_Å": 0.37, "s_electrons_gained_in_r²SCAN": 0.12, "in_the_perfect_film_in_r²SCAN": {"C_Q_MHz": 24.2, "η": 0.19}, "C_Q_MHz": {"r²SCAN": 21.7, "LAK": 23.0, "HSE06": 22.6}, "η": {"r²SCAN": 0.76, "LAK": 0.86, "HSE06": 0.8}}], "other_atoms_within_4_Å": {"columns": "the atom (and its neighbours), its distance from the defect in Å, C_Q in MHz in the perfect film in r²SCAN, the same here in r²SCAN, LAK and HSE06, and η here in r²SCAN", "rows": ["In 8 (5 O, was 6 O) 2.04 150 252 245 260 0.37", "In 39 (4 O, was 6 O) 2.21 279 277 276 290 0.94", "Zn 64 (4 O, was 5 O) 2.59 -27.8 -27.5 -27.9 -28.9 0.48", "O 152 (In2GaZn) 2.63 2.04 -2.34 -2.09 -2.42 0.83", "O 139 (In4) 2.64 2.05 -2.06 -1.89 -2.11 0.57", "O 116 (In2Ga) 2.66 5.37 5.35 5.02 5.64 0.27", "O 129 (In3Zn) 2.74 2.76 3.02 2.83 3.19 0.56", "O 76 (InGa2Zn) 2.80 3.36 -3.97 -3.87 -4.09 0.80", "O 77 (In3Zn) 2.81 -1.93 -2.28 -2.22 -2.36 0.43", "O 91 (In3Ga, was In2Ga) 3.06 3.77 3.26 3.04 3.43 0.20", "Ga 50 (4 O) 3.16 -13.9 -12.4 -12.4 -12.9 0.89", "O 95 (In4) 3.19 -2.41 -2.45 -2.23 -2.66 0.35", "O 154 (In3, was In4) 3.27 3.98 4.01 3.81 4.18 0.29", "In 1 (6 O) 3.59 286 270 268 284 0.89", "O 159 (In3Ga) 3.73 -1.97 -1.92 -1.86 -1.94 0.17", "In 25 (5 O) 3.82 281 296 292 314 0.92", "In 15 (6 O) 3.98 223 211 210 224 0.49", "In 40 (5 O) 3.99 251 217 215 228 0.84"]}, "run_times": ["r²SCAN ground state, with core levels and field gradients, in VASP, 2 runs (167 to 168 atoms): 625 to 1,269 s each on 16 vCPUs (AMD EPYC, Intel Xeon).", "LAK ground state, with core levels and field gradients, in VASP (167 atoms): 675 s on 16 vCPUs (Intel Xeon).", "HSE06 ground state, with core levels and field gradients, in VASP (167 atoms): 2,782 s on 16 vCPUs (Intel Xeon)."]}